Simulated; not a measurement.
{"formula": "Y4ZrN5", "space_group": "I4/m", "property": "phonon spectrum", "method": {"name": "harmonic phonons by finite displacements in r²SCAN", "program": "The DFT code for the forces and phonopy 4.13 for the interpolation, with our own scripts for the force constants and sums", "known_error": "In our tests on crystals that r²SCAN makes metals without moments, the entropy at 298 K was typically 2% from the measured one and at worst 13% too low (13 crystals), the highest optical frequency at Γ, without any longitudinal shift, typically 4% and at worst 14% (14), and the zone's boundary wasn't tested."}, "notes": ["The force constants are from frozen waves at 8 distinct wavevectors, on a superlattice that is at least 15 Å across.", "The electrons are smeared by 0.15 eV, which weakens any anomaly that comes from the Fermi surface.", "The sums over the modes are given whether or not the crystal survives to each temperature, and leave out anharmonicity, thermal expansion and the electrons' part.", "The k-points can move a metal's low modes far: in our tests a denser mesh raised one by half in one metal, and made a large imaginary one real in another.", "An instability that the Fermi surface causes between the calculated wavevectors could be missed, as could a weak one to a uniform strain.", "The Debye temperature is that of a Debye spectrum with the same mean frequency, and can lie far from the usual one, which rests on the sound waves.", "The dispersion's lines are in the reciprocal axes of the conventional cell, and run from Γ up to the wave that doubles the primitive cell. A point with * is interpolated, which is least sure for the lowest branches, and can make a real mode imaginary.", "Wavevectors q are in the reciprocal axes of the conventional cell. After ≡ comes the shortest equivalent one."], "values": {"has_imaginary_modes": false, "highest_frequency_cm-1": 570, "optical_frequencies_at_gamma_cm-1": [91, 175, 175, 181, 194, 209, 211, 211, 236, 243, 243, 249, 304, 341, 341, 383, 412, 417, 422, 422, 435, 453, 453, 480, 499, 504, 504], "frequencies_at_zone_boundary_cm-1": {"q = (1/2, 1/2, 0)": [83, 112, 120, 133, 147, 169, 182, 183, 192, 194, 203, 232, 232, 239, 243, 296, 358, 359, 385, 397, 406, 409, 417, 428, 437, 441, 478, 495, 502, 502], "q = (0, 0, 1) ≡ (1, 0, 0)": [85, 143, 153, 153, 156, 167, 167, 169, 186, 186, 213, 219, 232, 232, 236, 296, 347, 347, 376, 392, 401, 401, 401, 435, 435, 477, 477, 510, 527, 527], "q = (1/2, 0, 1/2)": [122, 140, 142, 149, 154, 158, 165, 173, 189, 205, 234, 235, 257, 266, 309, 334, 342, 368, 382, 413, 436, 437, 441, 445, 446, 469, 512, 522, 528, 570]}, "dispersion_cm-1": {"(ζ, 0, 0)": {"ζ = 0": [0, 0, 0, 91, 175, 175, 181, 194, 209, 211, 211, 235, 243, 243, 249, 304, 341, 341, 383, 412, 417, 422, 422, 435, 453, 453, 480, 499, 504, 504], "ζ = 1/2*": [86, 92, 116, 136, 149, 167, 180, 184, 198, 200, 214, 225, 228, 232, 258, 299, 336, 359, 387, 401, 410, 412, 418, 420, 451, 452, 463, 480, 505, 535], "ζ = 1": [85, 143, 153, 153, 156, 167, 167, 169, 186, 186, 213, 219, 232, 232, 236, 296, 347, 347, 376, 392, 401, 401, 401, 435, 435, 477, 477, 510, 527, 527]}, "(ζ, ζ, 0)": {"ζ = 0": [0, 0, 0, 91, 175, 175, 181, 194, 209, 211, 211, 235, 243, 243, 249, 304, 341, 341, 383, 412, 417, 422, 422, 435, 453, 453, 480, 499, 504, 504], "ζ = 1/4*": [69, 70, 101, 107, 152, 164, 184, 192, 208, 211, 212, 226, 232, 240, 254, 300, 342, 357, 373, 405, 411, 420, 424, 430, 434, 452, 474, 483, 506, 523], "ζ = 1/2": [83, 112, 120, 133, 147, 169, 182, 183, 192, 194, 203, 232, 232, 239, 243, 296, 358, 359, 385, 397, 406, 409, 417, 428, 437, 441, 478, 495, 502, 502]}, "(0, 0, ζ)": {"ζ = 0": [0, 0, 0, 91, 175, 175, 181, 194, 209, 211, 211, 235, 243, 243, 249, 304, 341, 341, 383, 412, 417, 422, 422, 435, 453, 453, 480, 499, 504, 504], "ζ = 1/2*": [132, 137, 137, 153, 153, 162, 169, 179, 179, 186, 196, 269, 280, 284, 284, 333, 333, 346, 388, 424, 433, 433, 443, 448, 448, 466, 524, 536, 547, 547], "ζ = 1": [85, 143, 153, 153, 156, 167, 167, 169, 186, 186, 213, 219, 232, 232, 236, 296, 347, 347, 376, 392, 401, 401, 401, 435, 435, 477, 477, 510, 527, 527]}}, "density_of_states": {"bin_width_cm-1": 40, "percent_of_modes": [0, 1, 4, 11, 15, 10, 7, 3, 7, 5, 14, 10, 6, 5, 0]}, "mean_frequency_cm-1": 309, "mean_frequency_by_element_cm-1": {"Y": 196, "Zr": 176, "N": 426}, "debye_temperature_of_the_mean_frequency_K": 592, "widest_gap_cm-1": 0, "zero_point_energy_meV_per_atom": 57.4, "vibrational_free_energy_meV_per_atom": {"50 K": 57, "100 K": 56, "200 K": 47, "298 K": 30, "600 K": -60, "1000 K": -237}, "vibrational_entropy_J_per_K_mol_atoms": {"50 K": 0.8, "100 K": 4.3, "200 K": 12.9, "298 K": 20.4, "600 K": 36.0, "1000 K": 48.3}, "isochoric_heat_capacity_J_per_K_mol_atoms": {"50 K": 2.4, "100 K": 8.3, "200 K": 16.6, "298 K": 20.4, "600 K": 23.6, "1000 K": 24.5}, "isochoric_specific_heat_at_298_K_J_per_g_K": 0.395, "mean_on_site_force_constant_N_per_m": {"Y": 219, "Zr": 198, "N": 155}, "rms_displacement_along_one_axis_at_298_K_Å": {"Y": 0.055, "Zr": 0.065, "N": 0.068}, "rms_displacement_along_one_axis_at_0_K_Å": {"Y": 0.033, "Zr": 0.035, "N": 0.055}, "rms_displacement_by_axis_at_298_K_Å": {"Y": {"c": 0.054, "perpendicular to c": 0.056}, "Zr": {"c": 0.078, "perpendicular to c": 0.057}, "N": {"c": 0.072, "perpendicular to c": 0.067}}}, "structure": {"cell": {"a": 7.617, "c": 4.824}, "sites": [["Y", "8h", 0.2008, 0.3996, 0], ["Zr", "2a", 0, 0, 0], ["N", "2b", 0, 0, 0.5], ["N", "8h", 0.0953, 0.7132, 0]], "relaxed_in": "r²SCAN", "starting_structure": "a calculated one from the Alexandria database"}, "ground_state": {"method": "r²SCAN", "program": "dft", "energy_above_hull_meV_per_atom": 9, "magnetic_order": "none"}, "notes_on_the_results": {"notes": ["The zone's boundary is listed only where a wave doubles the cell. The softest mode there has 83% of its kinetic energy on Zr and 14% on N, and moves the atoms mostly along c.", "The spectrum has no gap wider than 6 cm⁻¹."]}, "run_times": {"this_property": ["r²SCAN single point (10 atoms, 768 k-points): 23 s on 4 vCPUs (Intel Xeon).", "r²SCAN single point, 80 runs: from 19 s (10 atoms, 768 k-points) to 3.2 min (60 atoms, 128 k-points) on 16 vCPUs (AMD EPYC), summing to 1.7 h.", "phonopy, phonon spectrum and thermal properties from given force constants (10 atoms): 2 s on 4 vCPUs (Intel Xeon).", "phonopy, phonon density of states from given force constants (10 atoms): 2 s on 4 vCPUs (AMD EPYC).", "phonopy, phonon dispersion from given force constants (10 atoms): 1 s on 4 vCPUs (Intel Xeon).", "Together these used 27 vCPU-hours."]}}